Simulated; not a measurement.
{"formula": "Y2PdCu3", "space_group": "Fmmm", "property": "relaxed structure and formation energy", "method": {"name": "r²SCAN", "program": "dft", "known_error": "On alloys and other crystals with few anions or none in our tests, it missed measured formation enthalpies by 0.05 eV per atom and volumes by 1.5% on average. Its competing phases and elements may have used any of our builds. Put on one zero, their energies agreed within 0.13 meV per atom in nine of ten, but about one magnetic run in fifty ended in another state."}, "notes": ["A learned potential took the relaxation's first steps, and DFT finished it. No distortion of lower symmetry was looked for, except any that an order of spins or orbitals brings, so the crystal may be unstable against one.", "The hull is built from a list of measured and predicted phases of these elements, in the same method. Most of those were relaxed by a learned potential and then loosely by DFT, which in a few left the potential's cell as it was.", "In our tests the cohesive energies of 22 transition metals missed by 0.4 eV per atom on average, and a compound carries its elements' errors in proportion.", "The states at the Fermi level are averaged over about 0.1 eV.", "A label such as Y1 counts that element's sites, in the structure's order.", "The formation energy is relative to hcp Y (ferromagnetic in r²SCAN, unlike the real metal; the moments lower that metal by about 40 meV per Y atom), fcc Pd (ferromagnetic in r²SCAN, unlike the real metal; the moments lower that metal by about 10 meV per Pd atom) and fcc Cu.", "Our list of phases has no other structure of this formula, so none was compared."], "values": {"formation_energy_eV_per_atom": -0.407, "energy_above_hull_meV_per_atom": 46, "cohesive_energy_eV_per_atom": 4.41, "band_gap_eV": 0.0, "states_at_fermi_level_per_eV_per_atom": 0.65, "unenhanced_sommerfeld_coefficient_mJ_per_K2_per_mol_of_atoms": 1.54, "density_g_per_cm3": 7.03, "volume_Å3_per_atom": 18.69, "magnetic_order": "none", "dimensions_of_bonding": 3, "is_polar": false, "nearest_neighbours_Å": {"Cu–Cu": 2.39, "Pd–Cu": 2.51, "Y–Cu": 2.98}, "neighbours": {"Y1": "8 Cu (4 at 3.05 and 4 at 3.07 Å), 4 Pd at 3.05 Å and 2 Y at 3.58 Å", "Y2": "10 Cu (2 at 2.98, 4 at 3.00 and 4 at 3.07 Å), 2 Pd at 3.01 Å and 2 Y at 3.56 and 3.61 Å", "Pd": "3 Cu (1 at 2.51 and 2 at 2.52 Å) and 6 Y (2 at 3.01 and 4 at 3.05 Å)", "Cu1": "2 Cu at 2.39 Å, 1 Pd at 2.51 Å and 6 Y (2 at 2.98 and 4 at 3.07 Å)", "Cu2": "2 Cu at 2.39 Å, 1 Pd at 2.52 Å and 6 Y (2 at 3.00, 2 at 3.05 and 2 at 3.07 Å)"}, "lowest_mixture_of_other_formulas": [{"formula": "YCu2", "space_group": "Imma", "share_of_atoms": 0.333, "formation_energy_eV_per_atom": -0.244, "structure_is_from": "the Materials Project"}, {"formula": "YCu5", "space_group": "P6/mmm", "share_of_atoms": 0.333, "formation_energy_eV_per_atom": -0.194, "structure_is_from": "the Materials Project"}, {"formula": "YPd", "space_group": "Cmcm", "share_of_atoms": 0.333, "formation_energy_eV_per_atom": -0.921, "structure_is_from": "the Materials Project"}], "energy_above_that_mixture_meV_per_atom": 46}, "structure": {"cell": {"a": 7.17, "b": 8.552, "c": 14.631}, "sites": [["Y", "8f", 0.25, 0.25, 0.25], ["Y", "8g", 0.2485, 0, 0], ["Pd", "8i", 0, 0, 0.1661], ["Cu", "8i", 0, 0, 0.3376], ["Cu", "16m", 0, 0.2434, 0.4184]], "relaxed_in": "r²SCAN", "before_relaxation": {"source": "a calculated one from the Alexandria database", "space_group": "Fmmm", "cell": {"a": 7.106, "b": 8.586, "c": 15.007}, "sites": [["Y", "8f", 0.25, 0.25, 0.25], ["Y", "8g", 0.2486, 0, 0], ["Pd", "8i", 0, 0, 0.1667], ["Cu", "8i", 0, 0, 0.3369], ["Cu", "16m", 0, 0.2437, 0.4189]]}}, "notes_on_the_results": {"notes": ["No lower state came from starting with parallel or opposed spins."]}, "run_times": {"relaxation_and_ground_state": ["The learned potential PET-MAD, first guess at the structure, which DFT may not use (12 atoms): 19 s on 4 vCPUs (Intel Xeon).", "r²SCAN single point, 5 runs (12 atoms): from 22 s (192 k-points, light settings) to 55 s (384 k-points) on 4 vCPUs (Intel Xeon), summing to 2.6 min.", "r²SCAN single point, 8 runs (spin-polarised, light settings): from 12 s (12 atoms, 189 k-points) to 90 s (24 atoms, 96 k-points) on 16 vCPUs (Intel Xeon), summing to 3.9 min.", "r²SCAN relaxation, 2 runs (12 atoms, 5 steps): 21 s (189 k-points) and 26 s (384 k-points) on 16 vCPUs (Intel Xeon).", "r²SCAN single point with band energies (12 atoms, 192 k-points, bands at 193 k-points): 19 s on 16 vCPUs (Intel Xeon).", "Together these used 92 vCPU-minutes."]}}